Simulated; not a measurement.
{"formula": "K2HfTiO5", "space_group": "Cmc2_1", "property": "band gap", "method": {"name": "HSE06, without phonons or spin–orbit coupling, but for the values that name the coupling", "program": "dft"}, "notes": ["HSE06's band edges were sought on its k-mesh, at points where the ground state's bands lie at or near their edges, and where its own levels pointed to a narrower gap. So a place that symmetry doesn't fix is usually taken from those bands, and is only rough.", "The change that spin–orbit coupling makes to the gap is from HSE06 made self-consistent with it.", "Coordinates of k are in the reciprocal axes of the conventional cell."], "values": {"band_gap_eV": 5.39, "gap_type": "indirect, but nearly direct", "valence_top_at": "near k = (0.17, 1, 0)", "conduction_bottom_at": "near k = (0.12, 0, 0)", "least_direct_gap_eV": 5.41, "least_direct_gap_at": "near k = (0.12, 0, 0)", "band_gap_with_spin_orbit_eV": 5.38, "least_direct_gap_with_spin_orbit_eV": 5.4}, "structure": {"cell": {"a": 3.284, "b": 12.746, "c": 13.012}, "sites": [["K", "4a", 0, 0.0739, 0], ["K", "4a", 0, 0.1694, 0.3837], ["Hf", "4a", 0, 0.2226, 0.6504], ["Ti", "4a", 0, 0.4819, 0.2324], ["O", "4a", 0, 0.0499, 0.6624], ["O", "4a", 0, 0.2753, 0.0489], ["O", "4a", 0, 0.317, 0.2481], ["O", "4a", 0, 0.3755, 0.6833], ["O", "4a", 0, 0.4936, 0.8627]], "relaxed_in": "r²SCAN", "starting_structure": "a calculated one from the Alexandria database"}, "ground_state": {"method": "r²SCAN", "program": "dft", "energy_above_hull_meV_per_atom": 62, "band_gap_eV": 4.07, "band_gap_with_spin_orbit_eV": 4.07, "magnetic_order": "none"}, "notes_on_the_results": {"on_the_method": {"known_error": "In our tests on 35 oxides of early transition metals to which it gave over 4 eV, HSE06's gap was always wider than the measured one, mostly an edge of absorption, by 1.0 eV on average."}}, "run_times": {"this_property": ["HSE06 single point with band energies, 2 runs (18 atoms): 25 s (12 k-points, bands at 2 k-points) and 36 s (20 k-points, bands at 5 k-points) on 16 vCPUs (Intel Xeon).", "HSE06+SOC single point with band energies (18 atoms, 12 k-points, bands at 2 k-points): 2.4 min on 16 vCPUs (Intel Xeon).", "Together these used 54 vCPU-minutes."]}}